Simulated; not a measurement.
{"formula": "TlFeTiS3", "space_group": "P-1", "property": "orbital make-up of the electronic states", "method": {"name": "r²SCAN, with Löwdin's projections of the states", "program": "our DFT code", "known_error": "In our tests on 61 crystals, our DFT code and VASP agreed within 0.05 eV on a centre and 1 point on a share nine times in ten, but another choice of orbitals often changes a share by 10 to 60% of itself, and typically moves a centre by 0.1 eV, or by 0.3 for an early metal's d and 0.7 for a metal's p."}, "notes": ["Our DFT code projects the states on free atoms' orbitals, made orthogonal by Löwdin's method, and our own script averages over energy, so counts and shares are approximate.", "A shell's centre is the mean energy of the middle 80% of its filled states, over all its element's atoms, and its marks are the means around their 10% and 90% points. Its count includes its share of the bonds, so a formally empty shell has one too.", "Energies are from the valence-band top, and states are counted down to −12 eV, or −17 for Tl 6s, Tl 6p, Ti 3d and S 3p. A shell may have gaps between its marks, so its centre is a mean and needn't be a level. Weight in a distant band can pull a mark far out, and the centre too.", "The shares of the highest filled and the lowest empty state are means over any states that are degenerate with them. Those within 0.3 eV can differ, since a flatter band nearby can outweigh that state.", "The rest of the states lies in shells that aren't named, such as most elements' outer s, or in no orbital, as between the atoms. Most metals' empty p shells aren't projected on, so their neighbours' counts and shares take in part of that weight.", "These states are calculated without spin–orbit coupling, which would split Tl 6p.", "The remaining notes are on the crystal's structure and ground state.", "r²SCAN's large moments can open a gap in a chalcogenide or pnictide of Fe, Co or Ni that is really a metal, as FeSe is, though a real gap may also be over twice as wide.", "r²SCAN can choose the wrong magnetic order, or give one to a crystal that really has none."], "caution": "The crystal's structure or ground state is in some doubt; see the notes after the results.", "structure": {"cell": {"a": 7.167, "b": 8.33, "c": 9.956, "alpha": 67.71, "beta": 69.29, "gamma": 89.83}, "sites": [["Tl", "2i", 0.0011, 0.2463, 0.2456], ["Tl", "2i", 0.4953, 0.2348, 0.2584], ["Fe", "2i", 0.1623, 0.0749, 0.8963], ["Fe", "2i", 0.3065, 0.9122, 0.1142], ["Ti", "2i", 0.043, 0.3058, 0.6634], ["Ti", "2i", 0.4345, 0.6763, 0.352], ["S", "2i", 0.0985, 0.7657, 0.0518], ["S", "2i", 0.1895, 0.8812, 0.3665], ["S", "2i", 0.1906, 0.4679, 0.3664], ["S", "2i", 0.3065, 0.5288, 0.6391], ["S", "2i", 0.3087, 0.1195, 0.6389], ["S", "2i", 0.4046, 0.2096, 0.9431]], "relaxed_in": "r²SCAN", "starting_structure": "a calculated one from the Open Quantum Materials Database"}, "values": {"filled_shells": {"Tl 6s": {"electrons_per_atom": 1.9, "centre_eV": -5.18, "lower_mark_eV": -7.0, "upper_mark_eV": -2.3}, "Tl 6p": {"electrons_per_atom": 0.9, "centre_eV": null, "lower_mark_eV": null, "upper_mark_eV": -1.8}, "Fe 3d": {"electrons_per_atom": 6.5, "centre_eV": -2.96, "lower_mark_eV": -5.2, "upper_mark_eV": -0.7}, "Ti 3d": {"electrons_per_atom": 2.7, "centre_eV": -2.84, "lower_mark_eV": null, "upper_mark_eV": -0.3}, "S 3p": {"electrons_per_atom": 4.7, "centre_eV": -3.64, "lower_mark_eV": -5.7, "upper_mark_eV": -1.5}}, "shares_within_0.3_eV_of_the_valence_band_top_percent": {"Ti 3d": 41, "Fe 3d": 39, "S 3p": 14, "Tl 6p": 2, "Tl 6s": 1, "the rest": 4}, "shares_within_0.3_eV_of_the_conduction_band_bottom_percent": {"Ti 3d": 63, "Fe 3d": 20, "S 3p": 9, "Tl 6p": 2, "the rest": 5}, "shares_of_the_highest_filled_state_percent": {"Fe 3d": 46, "Ti 3d": 40, "S 3p": 10, "Tl 6p": 1, "Tl 6s": 1, "the rest": 3}, "shares_of_the_lowest_empty_state_percent": {"Ti 3d": 66, "Fe 3d": 19, "S 3p": 8, "Tl 6p": 2, "the rest": 4}}, "ground_state": {"method": "r²SCAN", "program": "our DFT code", "energy_above_hull_meV_per_atom": 0, "magnetic_order": "antiferromagnetic"}, "notes_on_the_results": {"notes": ["Part of Tl 6p lies far down, among the s bands, which pull its lower mark down to −13.6 eV, and can pull its centre too, which comes out at −6.01 eV, so neither is given as a value.", "Part of Ti 3d lies far down, among the s bands, which pull its lower mark down to −7.6 eV, so that isn't given as a value.", "The remaining notes are on the crystal's structure and ground state.", "The crystal's relaxation began in space group P2_1/m with 12 atoms in the primitive cell, and didn't keep that symmetry.", "The ground state's band edges weren't searched for again with spin–orbit coupling, so its gap with that may be too wide."]}, "run_times": {"this_property": ["Our DFT code, r²SCAN single point with density of states (48 atoms, 48 k-points, 180-point k-mesh for the density of states, spin-polarised): 18 min on 16 vCPUs (Intel Xeon)."]}}